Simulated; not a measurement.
{"formula": "In2WO4", "space_group": "P-3m1", "property": "core-level binding energy in X-ray photoemission", "of": {"line": "W 4f7/2"}, "method": {"name": "r²SCAN+U (U = 3 eV on W) without the valence electrons' spin–orbit coupling, with a core electron taken out of one atom in a supercell of 84 atoms, and the valence electrons relaxed (ΔSCF)", "program": "dft", "known_error": "We have set no line with a U against a measurement. Without one, r²SCAN's own energies in crystals with a gap were usually too high, by up to 1.3 eV for a 1s line and 3.8 for others."}, "notes": ["The hole leaves the supercell charged. The DFT code adds 0.31 eV for its periodic images, with the electrons' permittivity of 4.6 to 5.2 that it gives in r²SCAN.", "Counted from the valence band's top, an energy tells as much of that top as of the atom's charge, and a spectrum that is counted from the Fermi level would lie higher.", "The energies are the calculation's own, with no measured line to set their scale. In the supercell, the DFT code's search for a lower state of the electrons was off. Satellites, vibrations and surfaces are left out.", "The remaining notes are on the crystal's structure and ground state.", "In our tests on oxides, the gap in r²SCAN with a U missed measured ones by 0.5 eV on average, and was about as often too wide as too narrow."], "caution": "The crystal's structure or ground state is in some doubt; see the notes after the results.", "values": {"binding_energy_from_the_valence_band_top_eV": 34.36, "counted_from": "the valence band's top"}, "structure": {"cell": {"a": 6.162, "c": 8.229}, "sites": [["In", "1a", 0, 0, 0], ["In", "1b", 0, 0, 0.5], ["In", "2d", "1/3", "2/3", 0.1839], ["W", "2d", "1/3", "2/3", 0.6731], ["O", "2d", "1/3", "2/3", 0.454], ["O", "6i", 0.1766, 0.8234, 0.7461]], "relaxed_in": "r²SCAN+U (U = 3 eV on W)", "starting_structure": "a guess, made by putting other elements into another crystal's structure, and relaxing or resizing it with learned potentials"}, "ground_state": {"method": "r²SCAN+U", "program": "dft", "energy_above_hull_meV_per_atom": 228, "magnetic_order": "none"}, "notes_on_the_results": {"notes": ["The same calculation in plain r²SCAN gives 34.17 eV.", "The remaining notes are on the crystal's structure and ground state.", "The lowest calculated mixture of competing phases rests on the fitted energy of W, with which that metal's compounds are usually off by 0.1 eV for each of its atoms, and seldom by over 0.3. Alloys and other metal-rich compounds of W are left out in r²SCAN+U, and one of them might lower the mixture."]}, "run_times": {"this_property": ["r²SCAN+U single point (14 atoms, 24 k-points): 9 s on 4 vCPUs (Intel Xeon).", "r²SCAN DFPT permittivity and Born charges with their ground state (14 atoms, 100 k-points, further k-points of its own for the field's response): 14 s on 16 vCPUs (AMD EPYC).", "pydefect, image-charge correction: 2 s on 4 vCPUs (AMD EPYC).", "r²SCAN+U ΔSCF core-level binding energy from a ground state and a spin-polarised core-hole run (84 atoms, 4 k-points): 3.1 min on 16 vCPUs (Intel Xeon).", "r²SCAN single point (14 atoms, 24 k-points): 8 s on 4 vCPUs (Intel Xeon).", "r²SCAN ΔSCF core-level binding energy from a ground state and a spin-polarised core-hole run (84 atoms, 4 k-points): 81 s on 16 vCPUs (AMD EPYC).", "Together these used 77 vCPU-minutes."]}}